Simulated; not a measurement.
{"formula": "RbMnGaF6", "space_group": "P312", "property": "electric field gradients and quadrupole couplings", "method": {"name": "r²SCAN+U (U = 1.7 eV on Mn)", "program": "dft", "known_error": "In our tests on 74 crystals, none a known magnet or with a U, 83 quadrupole couplings lay typically 10% from the measured ones, but small ones can be far off, and in four salts with nearly degenerate d orbitals Fe's Mössbauer splittings were mostly 1.6 to 3 times too large."}, "notes": ["The gradients are for atoms at rest. Vzz is the tensor's principal value of largest size. A coupling is the size of eQVzz/h, for the isotope's tabulated quadrupole moment Q (Stone, IAEA, INDC(NDS)-0833, 2021).", "The gradients are those of the magnetic state, whose order, uneven filling of the orbitals or slight distortion can give a site a gradient or an asymmetry that the structure's symmetry forbids. Where it makes a site's atoms differ, the largest is given. An NQR line leaves out the hyperfine field of that order, which would split it.", "The remaining notes are on the crystal's structure and ground state.", "In our tests on five chlorides and bromides, the gap in r²SCAN with a U was up to 1.5 eV too narrow. We have tested no fluoride, whose gap may be several eV too narrow.", "r²SCAN+U can choose the wrong magnetic order, or give one to a crystal that really has none."], "caution": "The crystal's structure or ground state is in some doubt; see the notes after the results.", "values": {"sites": {"Rb": {"Vzz_1e21_V_per_m2": -4.0, "asymmetry": 0.0, "isotope": "87Rb", "quadrupole_coupling_size_MHz": 12.9, "highest_NQR_line_MHz": 6.46}, "Mn": {"Vzz_1e21_V_per_m2": 2.67, "asymmetry": 0.0, "isotope": "55Mn", "quadrupole_coupling_size_MHz": 21.3, "highest_NQR_line_MHz": 6.38}, "Ga": {"Vzz_1e21_V_per_m2": 0.45, "asymmetry": 0.0, "Vzz_axis": "along c", "isotope": "69Ga", "quadrupole_coupling_size_MHz": 1.85, "highest_NQR_line_MHz": 0.923}, "F": {"Vzz_1e21_V_per_m2": 7.6, "asymmetry": 0.58}}}, "structure": {"cell": {"a": 5.431, "c": 5.972}, "sites": [["Rb", "1a", 0, 0, 0], ["Mn", "1d", "1/3", "2/3", 0.5], ["Ga", "1f", "2/3", "1/3", 0.5], ["F", "6l", 0.3956, 0.0305, 0.6807]], "relaxed_in": "r²SCAN+U (U = 1.7 eV on Mn)", "starting_structure": "a calculated one from the Alexandria database"}, "ground_state": {"method": "r²SCAN+U", "program": "dft", "energy_above_hull_meV_per_atom": 11, "magnetic_order": "ferromagnetic", "kind_of_order_is_decided_in_this_method": false}, "notes_on_the_results": {"notes": ["By Löwdin's projections, Ga's p orbital along the axis of Vzz holds 0.36 electrons, and the two across it 0.38 each on average. These counts move charge from anions to cations, so they compare only between sites with like neighbours, and to about 0.03 electron. In our tests an imbalance of under 0.2 electron followed the gradient poorly.", "The remaining notes are on the crystal's structure and ground state.", "The magnetic order is undecided, since the lowest states are too close to rank with confidence.", "The gap depends on the order: in r²SCAN+U and on the same k-points, another state, with opposed spins and no net moment, has a gap that is 0.14 eV wider."]}, "run_times": {"this_property": ["r²SCAN+U single point with electric field gradients (9 atoms, 384 k-points, spin-polarised): 75 s on 4 vCPUs (Intel Xeon).", "r²SCAN+U single point (9 atoms, 384 k-points, spin-polarised): 1.7 min on 4 vCPUs (Intel Xeon).", "Together these used 12 vCPU-minutes."]}}